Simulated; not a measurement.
{"formula": "TiS", "space_group": "P-6m2", "property": "surface energy and work function", "of": {"face": "(0 0 0 1)", "termination": "half a plane of S, with Ti at 1.61 Å beneath it as cut"}, "method": {"name": "r²SCAN on a slab", "program": "dft", "known_error": "In our r²SCAN tests, work functions were 0.2 eV too low on average and up to 0.7 (37 faces of 16 crystals), and five elements' mean surface energies within 21% of measurement; compounds' are untested."}, "notes": ["The surface stress is rough: in our test on one face of a metal, it went from 0.8 to 1.9 N/m with the mesh and the thickness.", "The cut leaves half of one plane on each side, and a face that ends in a whole plane can have very different values.", "The cut breaks 32.5 Ti–S (2.48 Å) and 10.8 Ti–Ti (3.21 Å) bonds per nm², for the two new faces together.", "The slab is bare and stoichiometric. A learned potential (PET-OMat) chose its cut and starting positions, from which r²SCAN relaxed it. A reconstruction may have been missed, and no other thickness was tried."], "structure": {"cell": {"a": 3.266, "c": 3.212}, "sites": [["Ti", "1a", 0, 0, 0], ["S", "1d", "1/3", "2/3", 0.5]], "relaxed_in": "r²SCAN", "starting_structure": "a calculated one from the Materials Project", "slab": {"atoms": 20, "thickness_A": 16.1, "surface_cell": {"a": 3.27, "b": 5.66, "gamma": 90.0}}}, "values": {"surface_energy_J_per_m2": 1.96, "work_function_eV": 5.02, "tensile_surface_stress_averaged_over_directions_N_per_m": 1.5, "outer_atoms_move_out_from_slab_middle_A": {"S": -0.05}}, "ground_state": {"method": "r²SCAN", "program": "dft", "energy_above_hull_meV_per_atom": 0, "magnetic_order": "none"}, "run_times": {"this_property": ["The learned potential PET-OMat, screening and relaxations of candidate slabs, 3 runs (at most 112 atoms): from 18 s (1 face) to 68 s (12 faces) on 16 vCPUs, summing to 1.8 min.", "r²SCAN relaxation in a fixed cell, 3 runs (cell with vacuum): from 45 s (10 atoms, 144 k-points, 5 steps) to 99 s (20 atoms, 84 k-points, 4 steps) on 16 vCPUs (AMD EPYC), summing to 4.0 min.", "r²SCAN single point, 2 runs (cell with vacuum): 27 s (14 atoms, 289 k-points) and 35 s (20 atoms, 170 k-points) on 16 vCPUs (AMD EPYC).", "r²SCAN single point, 4 runs: from 13 s (2 atoms, 6,647 k-points) to 69 s (10 atoms, 289 k-points, cell with vacuum) on 4 vCPUs, summing to 2.5 min.", "Together these used 2.0 vCPU-hours.", "These runs were for 3 cuts of its faces together."]}}